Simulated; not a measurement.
{"series": "Sharp joins with Al3Lu(111)", "what_changes": "the other conductor, and with it the match of the lattices", "about": "These values are gathered from the members' own records, and the series may have further members that aren't given here. A pair of members is compared in the methods that have both. The methods disagree on it if two put it in opposite orders, each by more than any stated margin, and it's otherwise too close to tell if one is within that margin. Signs are counted likewise. A percentage is null where the mean size is within the margin. Agreement between methods doesn't show that they're right.", "quantities": [{"quantity": "the specific resistance at 300 K, in fΩ m²", "methods_and_checks": ["Landauer transmission at zero bias between perfect leads, by plane-wave DFT, with every method on one structure. The value is 1/G − (1/G₁ + 1/G₂)/2, where G₁ and G₂ are the ballistic conductances of the two leads alone. This method missed its lab check. On sharp joins of 27 pairs of elemental metals, the main method differed from the resistances measured in cold, mostly sputtered multilayers by a factor of 1.8 on average, with 16 too high, and several off by over threefold. A magnet counted by a quarter of the sum of its two spins' resistances. Without the 4 pairs that mix most in those samples the mean factor was 1.6. Where two pairs' measurements differ by over 75%, it ordered them rightly 83% of the time. Through a layer of h-BN it was many orders of magnitude under the one measurement, whose transferred sheet may not have been in clean contact. We found no usable measurement for a conducting liner, a residue or a compound's join."], "members": [{"member": "Cu(111)", "note": "16:3 cells of Cu:Al3Lu, with their closest rows 30° apart and strains of up to 0.4%. Other forms, in r²SCAN: 1.54 (0.01 J/m² higher).", "r²SCAN": 1.43, "PBEsol": 1.37, "LAK": 1.44}, {"member": "Mo(110)", "note": "18:4 cells of Mo:Al3Lu, with their closest rows 0° apart and strains of up to 2.3%.", "r²SCAN": 1.63, "PBEsol": 1.58, "LAK": 1.68}, {"member": "Ru(0001)", "note": "13:3 cells of Ru:Al3Lu, with their closest rows 16° apart and strains of up to 2.3%. Other forms, in r²SCAN: 1.65 (0.03 J/m² higher).", "r²SCAN": 1.59, "PBEsol": 1.59, "LAK": 1.59}], "agreement": {"margin": 0.02, "all methods": {"on_each_member's_sign": {"agree": 3, "disagree": 0}, "on_each_pair's_order": {"agree": 2, "disagree": 0, "too_close_to_tell": 1}}, "PBEsol against r²SCAN": {"on_each_member's_sign": {"agree": 3, "disagree": 0}, "on_each_pair's_order": {"agree": 2, "disagree": 0, "too_close_to_tell": 1}, "mean_difference": -0.0367, "mean_absolute_difference_as_percent_of_the_mean_size": 2.4, "mean_absolute_difference_in_changes_between_members_as_percent_of_their_mean_size": 30.0}, "LAK against r²SCAN": {"on_each_member's_sign": {"agree": 3, "disagree": 0}, "on_each_pair's_order": {"agree": 3, "disagree": 0}, "mean_difference": 0.02, "mean_absolute_difference_as_percent_of_the_mean_size": 1.3, "mean_absolute_difference_in_changes_between_members_as_percent_of_their_mean_size": 25.0}}}, {"quantity": "the work of adhesion (the least, where several interfaces were parted), in J/m²", "methods_and_checks": ["Plane-wave DFT, at 0 K, with the other methods as single points. Works of adhesion missed our lab check, on 12 similar pairs, nearly all with Cu. Clean cells at 0 K differed from the measurements, most of which were made hot, by 99% of their size on average (10 too high)."], "members": [{"member": "Cu(111)", "note": "16:3 cells of Cu:Al3Lu, with their closest rows 30° apart and strains of up to 0.4%.", "r²SCAN": 2.59, "PBEsol": 2.74, "RPBE": 1.99}, {"member": "Mo(110)", "note": "18:4 cells of Mo:Al3Lu, with their closest rows 0° apart and strains of up to 2.3%.", "r²SCAN": 3.71, "PBEsol": 3.88, "RPBE": 3.16}, {"member": "Ru(0001)", "note": "13:3 cells of Ru:Al3Lu, with their closest rows 16° apart and strains of up to 2.3%.", "r²SCAN": 3.92, "PBEsol": 4.1, "RPBE": 3.27}], "agreement": {"margin": 0.05, "all methods": {"on_each_member's_sign": {"agree": 3, "disagree": 0}, "on_each_pair's_order": {"agree": 3, "disagree": 0}}, "PBEsol against r²SCAN": {"on_each_member's_sign": {"agree": 3, "disagree": 0}, "on_each_pair's_order": {"agree": 3, "disagree": 0}, "mean_difference": 0.167, "mean_absolute_difference_as_percent_of_the_mean_size": 4.9, "mean_absolute_difference_in_changes_between_members_as_percent_of_their_mean_size": 2.3}, "RPBE against r²SCAN": {"on_each_member's_sign": {"agree": 3, "disagree": 0}, "on_each_pair's_order": {"agree": 3, "disagree": 0}, "mean_difference": -0.6, "mean_absolute_difference_as_percent_of_the_mean_size": 17.6, "mean_absolute_difference_in_changes_between_members_as_percent_of_their_mean_size": 7.5}}}]}